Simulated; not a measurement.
{"formula": "Ti4Al2CO", "space_group": "P-3m1", "property": "orbital make-up of the electronic states", "method": {"name": "r²SCAN, with Löwdin's projections of the states", "program": "our DFT code", "known_error": "In our tests on 61 crystals, our DFT code and VASP agreed within 0.05 eV on a centre and 1 point on a share nine times in ten, but another choice of orbitals often changes a share by 10 to 60% of itself, and typically moves a centre by 0.1 eV, or by 0.3 for an early metal's d and 0.7 for a metal's p."}, "notes": ["Our DFT code projects the states on free atoms' orbitals, made orthogonal by Löwdin's method, and our own script averages over energy, so counts and shares are approximate.", "A shell's centre is the mean energy of the middle 80% of its filled states, over all its element's atoms, and its marks are the means around their 10% and 90% points. Its count includes its share of the bonds, so a formally empty shell has one too.", "What a shell has below the lowest energy that is counted, as in the 2s bands of N, O and F, is left out, so its count can be short.", "Energies are from the Fermi level, and states are counted down to −12 eV. A shell may have gaps between its marks, so its centre is a mean and needn't be a level. Weight in a distant band can pull a mark far out, and the centre too.", "Densities of states are of both spins, and are converged to about 5%, except beside narrow peaks and in dips. Those at the Fermi level are averaged over about 0.1 eV, so beside a steep edge they take in its tail.", "The rest of the states lies in shells that aren't named, such as most elements' outer s, or in no orbital, as between the atoms. Most metals' empty p shells aren't projected on, so their neighbours' counts and shares take in part of that weight."], "values": {"filled_shells": {"Ti 3d": {"electrons_per_atom": 2.8, "centre_eV": -2.13, "lower_mark_eV": -6.7, "upper_mark_eV": -0.4}, "Al 3p": {"electrons_per_atom": 2.3, "centre_eV": -2.87, "lower_mark_eV": -6.6, "upper_mark_eV": -1.0}, "C 2p": {"electrons_per_atom": 3.3, "centre_eV": -3.49, "lower_mark_eV": -4.9, "upper_mark_eV": -2.3}, "O 2p": {"electrons_per_atom": 4.9, "centre_eV": -7.65, "lower_mark_eV": -8.6, "upper_mark_eV": -6.6}}, "states_at_the_fermi_level_per_eV_per_atom": 0.41, "mean_states_per_eV_per_atom_in_ranges_from_the_fermi_level": {"−1.5 to 0 eV": 0.6, "−0.3 to 0 eV": 0.4, "0 to 0.3 eV": 0.45, "0 to 1.5 eV": 0.63}, "shares_at_the_fermi_level_percent": {"Ti 3d": 84, "Al 3p": 5, "O 2p": 4, "C 2p": 1, "the rest": 5}, "states_at_the_fermi_level_per_eV_per_atom_of_its_element": {"Ti 3d": 0.69, "Al 3p": 0.085, "C 2p": 0.026, "O 2p": 0.15}}, "structure": {"cell": {"a": 2.996, "c": 13.756}, "sites": [["Ti", "2d", "1/3", "2/3", 0.0845], ["Ti", "2d", "1/3", "2/3", 0.4096], ["Al", "2d", "1/3", "2/3", 0.7488], ["C", "1a", 0, 0, 0], ["O", "1b", 0, 0, 0.5]], "relaxed_in": "r²SCAN", "starting_structure": "a calculated one, made by putting other elements into a structure from the Materials Project or the Crystallography Open Database and relaxing it with the learned potential PET-OMat"}, "ground_state": {"method": "r²SCAN", "program": "our DFT code", "energy_above_hull_meV_per_atom": 55, "magnetic_order": "none"}, "notes_on_the_results": {"notes": ["Within 1.5 eV of the Fermi level the density of states, per eV and atom and averaged over about 0.1 eV, is highest (1.09) at +1.30 eV. Within 1.5 eV of the Fermi level it is lowest (0.38) at −0.10 eV."]}, "run_times": {"this_property": ["Our DFT code, r²SCAN single point with density of states (8 atoms, 588 k-points, 3,125-point k-mesh for the density of states): 10 s on 16 vCPUs (AMD EPYC)."]}}